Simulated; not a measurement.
{"formula": "EuMgAg5", "space_group": "I-4m2", "property": "Bader charges", "method": {"name": "r²SCAN, with Bader's analysis of the density", "program": "our DFT code", "known_error": "In our tests on over 100 crystals, our DFT code's and VASP's mean charges of an element differed by 0.01 e in the median, and by about 0.3 e at most, in perchlorates, where our DFT code's match a calculation with all the electrons."}, "notes": ["Sites are numbered by element in the order of the structure's list, and are given only where an element's atoms differ by 0.05 e or more.", "A Bader charge is not an oxidation state: in a salt it's usually smaller, and in an alloy it also counts how the atoms share the space.", "Our own script averages the atoms' charges, and gives any maximum of the density on a bond between two like atoms of a non-metal or metalloid to those atoms.", "Electrons between the atoms, as in an electride, count as an atom's unless the density has a maximum there.", "The remaining notes are on the crystal's structure and ground state.", "r²SCAN puts Eu's filled 4f levels too high, which narrows the gap of a compound of divalent Eu or closes it, and its volume can be 5% too small.", "r²SCAN can choose the wrong magnetic order in a metal."], "caution": "The crystal's structure or ground state is in some doubt; see the notes after the results.", "structure": {"cell": {"a": 7.21, "c": 5.452}, "sites": [["Eu", "2a", 0, 0, 0], ["Mg", "2c", 0, 0.5, 0.25], ["Ag", "2d", 0, 0.5, 0.75], ["Ag", "8g", 0.3059, 0.3059, 0]], "relaxed_in": "r²SCAN", "starting_structure": "a calculated one, made by putting other elements into a structure from the Materials Project or the Crystallography Open Database and relaxing it with the learned potential PET-OMat"}, "values": {"mean_charges_e": {"Eu": 1.35, "Mg": 1.53, "Ag": -0.58}, "charges_of_unlike_sites_e": {"Ag1": -0.47, "Ag2": -0.6}, "mean_basin_volumes_Å3": {"Eu": 20.1, "Mg": 6.7, "Ag": 23.0}}, "ground_state": {"method": "r²SCAN", "program": "our DFT code", "energy_above_hull_meV_per_atom": 0, "magnetic_order": "ferromagnetic", "kind_of_order_is_decided_in_this_method": false}, "notes_on_the_results": {"notes": ["The remaining notes are on the crystal's structure and ground state.", "The magnetic order is undecided, since the lowest states are too close to rank with confidence."]}, "run_times": {"this_property": ["Our DFT code, r²SCAN single point with Bader charges (7 atoms, 640 k-points, spin-polarised): 2.0 min on 4 vCPUs (Intel Xeon)."]}}